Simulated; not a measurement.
{"film": "amorphous In–Ga–Zn oxide (In:Ga:Zn = 2:1:1)", "defect": "one H in an oxygen vacancy", "method": "Plane-wave PAW DFT in VASP 6.6.1, with the potentials In_d, Ga_d_GW, Zn, O and H, at 450 eV, in a periodic amorphous cell of about 72 metal atoms, made self-consistent at the one k-point (¼, ¼, ¼). Each run begins with a rough one in PBEsol, which in a charged cell gives a BRMIX warning, as it starts from neutral atoms. Every run is a single point at a structure that r²SCAN relaxed in our DFT code, in a cell that a learned potential had quenched. A defect's structure is a minimum from a search about one site. It needn't be the lowest there, nor its charge the stable one. The cell has one defect for about 100 O, and a uniform background cancels any charge. Its O are matched to the perfect film's by the least movement, which also names any vacant site, and a distance from the defect is from the nearest of that site and its H. r²SCAN and LAK are meta-GGAs, and HSE06 is a screened hybrid. A hyperfine coupling, as ESR or ENDOR sees it, is between the cell's one unpaired electron and a nucleus, with the atoms at rest, scalar relativity and no spin–orbit coupling. It has an isotropic (Fermi contact) part and a dipolar one, and its principal values include both. The core's polarisation is included for O, and left out for the metals. The nuclear g-factors are 5.586 for ¹H, −0.758 for ¹⁷O, 1.231 for ¹¹⁵In, 1.344 for ⁶⁹Ga and 0.350 for ⁶⁷Zn, from PySCF's table. An atom's spin is that within its own sphere, so the atoms' spins add up to less than one, and H's small sphere holds only about 37% of a neutral H atom's. The spread is the share of the atoms over which the spin lies, by the participation ratio of their spins' sizes. The pattern's standard deviation is that in field of all the ESR lines together, resolved splittings included, from the couplings of all the cell's In, Ga and H, taken as those isotopes, over all directions, at a g of 2 and in a much greater field. It isn't one line's width, and where one nucleus gives most of it, ESR may see separate lines. In, Ga and Zn count as bonded to O within 2.65, 2.35 and 2.5 Å, and to H within 2.45, 2.2 and 2.25, and H to O within 1.3.", "film's_making": "The film is modelled by 8 cubic, periodic and stoichiometric cells of 171 atoms, with no surface and no hydrogen of their own. A learned potential cooled each from a melt, at 10 K/ps from 1,900 to 700 K, at no pressure. r²SCAN relaxed the cells to zero pressure, though a cube keeps a shear stress of about 1 GPa, and aged them: it put a vacancy (neutral, and +2) or a proton at each O, or a hydride beside each metal atom, relaxed, undid that and relaxed again, and kept any form that was over 0.04 eV lower with no O–O or metal–metal bond. A wider search can still find lower ones. A sputtered or ALD film isn't made so, and its structure may differ.", "known_errors": "Such a form is almost never the stable one, and many sites have none. Of about 2,100, 99% lay over the mean of the two neighbouring charges in HSE06, and a neutral H atom by 1.7 to 3.2 eV. In eight small radicals in r²SCAN, each element's largest principal values were on average within 3% of those of PySCF with all electrons. In another, whose spin lies in a p orbital of O, r²SCAN's isotropic part there was 50% too large, and HSE06's 4%. At a Zn with spin in its d shell, the core's term that is left out can exceed the isotropic coupling. In six defects' cells in r²SCAN, four k-points moved the largest isotropic coupling by at most 3%, though in three the gap closed, so a larger cell, which wasn't tried, might not hold the electron so. LAK's and HSE06's values are at r²SCAN's structure, and would differ at their own. No second code has repeated a film.", "lab_check": "Against the largest principal values at ten nuclei, of interstitial Zn in ZnSe, H in CaF₂, muonium in MgO and the radicals ZnH, GaO and InO, HSE06's median miss was 5%, with eight within 30%, which passes our bars of 15% and three quarters. r²SCAN's was 5%, and LAK's 6%. But the only Ga and In among them, in GaO and InO, were 46 and 68% too small in HSE06, 30 and 44% in r²SCAN, and 10 and 12% in LAK. We found no measured coupling of a vacancy, or in a film.", "series": "Hyperfine couplings: single H atoms in oxygen vacancies in amorphous In–Ga–Zn oxide (In:Ga:Zn = 2:1:1)", "cell": {"name": "cell 5, site 92", "atoms_with_no_defect": "In36 Ga18 Zn18 O99", "side_Å": 13.19, "film's_density_g/cm³": 6.1}, "charge": "0", "hydrogen_is": "H on metal", "metals_about_the_vacant_site_in_the_perfect_film": "In3Ga", "atoms_within_4_Å_of_the_defect_or_described_below,_by_their_numbers_in_this_cell,_xyz_in_Å": "the vacant site: -0.55 0.16 0.19; H 170: 0.00 0.00 0.00; In 8: -0.93 -0.98 -1.21; In 31: 1.01 1.53 -1.05; O 118: -1.22 1.53 1.84; O 82: -2.26 1.07 -1.09; Ga 41: -2.63 1.36 0.71; O 81: 0.54 0.20 -2.57; O 168: 2.71 0.42 -0.62; O 123: 1.44 -2.40 0.59; O 120: -2.01 -2.32 0.00; O 109: 1.25 -0.04 2.66; Ga 43: 2.77 -1.31 -0.10; O 89: 0.75 3.00 0.29; O 72: -3.63 -0.01 1.33; In 12: 0.73 -2.05 2.51; O 143: 0.36 -2.54 -2.15; O 99: -1.17 -1.21 3.30; In 9: -0.39 0.82 3.71; O 110: -2.01 -1.15 -3.01; In 30: -0.33 3.44 2.04; Ga 45: 2.97 0.45 2.49; In 3: 1.87 -1.42 -3.21; Ga 47: -2.69 2.43 -2.29; Zn 65: -3.25 3.89 0.46; In 4: -3.02 5.92 -2.01", "electrons": "one more than O²⁻, OH⁻, H⁻ and H₂ need", "spin's_spread": {"r²SCAN": 0.041, "LAK": 0.041, "HSE06": 0.037}, "atom_with_the_most_spin_in_its_sphere": {"r²SCAN": "Ga 41", "LAK": "Ga 41", "HSE06": "Ga 41"}, "nuclei,_which_are_any_H_and_the_atoms_with_the_most_spin_or_contact_density": [{"nucleus": "¹H of atom 170", "neighbours_(and_how_many_O_each_metal_has)": "In at 1.81 Å (5 O), In at 2.11 Å (4 O); nearest O at 2.63 and 2.69 Å", "spin_in_s,_p_and_d": {"r²SCAN": "0.005 0.000 0.000", "LAK": "0.004 0.000 0.000", "HSE06": "0.003 0.000 0.000"}, "isotropic_coupling_MHz": {"r²SCAN": 17.5, "LAK": 14.3, "HSE06": 12.7}, "principal_values_MHz": {"r²SCAN": [16.4, 16.9, 19.4], "LAK": [13.1, 13.6, 16.2], "HSE06": [11.5, 12.0, 14.6]}}, {"nucleus": "⁶⁹Ga of atom 41", "neighbours": "O at 1.81, 1.81 and 1.85 Å; nearest metal Zn at 2.62 Å", "from_the_defect_Å": 2.45, "in_the_perfect_film": "O at 1.79, 1.81, 1.84 and 1.90 Å; nearest metal In at 3.11 Å", "moved_from_there_Å": 0.61, "spin_in_s,_p_and_d": {"r²SCAN": "0.052 0.089 0.018", "LAK": "0.054 0.089 0.017", "HSE06": "0.058 0.097 0.019"}, "isotropic_coupling_MHz": {"r²SCAN": 971, "LAK": 992, "HSE06": 1058}, "principal_values_MHz": {"r²SCAN": [906, 909, 1099], "LAK": [923, 924, 1127], "HSE06": [989, 991, 1195]}}, {"nucleus": "⁶⁷Zn of atom 65", "neighbours": "O at 1.92, 1.94 and 2.04 Å; nearest metal Ga at 2.62 Å", "from_the_defect_Å": 4.61, "in_the_perfect_film": "O at 1.91, 1.91, 1.95 and 2.13 Å; nearest metal Ga at 2.94 Å", "moved_from_there_Å": 0.27, "spin_in_s,_p_and_d": {"r²SCAN": "0.059 0.069 0.011", "LAK": "0.062 0.072 0.008", "HSE06": "0.064 0.071 0.011"}, "isotropic_coupling_MHz": {"r²SCAN": 266, "LAK": 262, "HSE06": 275}, "principal_values_MHz": {"r²SCAN": [251, 255, 292], "LAK": [247, 251, 289], "HSE06": [260, 264, 302]}}, {"nucleus": "¹⁷O of atom 118", "neighbours_(and_how_many_O_each_metal_has)": "Ga at 1.81 Å (3 O), In at 2.11 Å (5 O), In at 2.16 Å (7 O)", "from_the_defect_Å": 2.25, "in_the_perfect_film": "Ga at 1.79 Å (4 O), Zn at 1.91 Å (4 O), In at 2.15 Å (5 O)", "moved_from_there_Å": 1.53, "spin_in_s,_p_and_d": {"r²SCAN": "0.005 0.084 0.000", "LAK": "0.005 0.085 0.000", "HSE06": "0.005 0.079 0.000"}, "isotropic_coupling_MHz": {"r²SCAN": -39.1, "LAK": -42.7, "HSE06": -37.8}, "principal_values_MHz": {"r²SCAN": [-21.9, -22.7, -72.6], "LAK": [-26.7, -27.2, -74.2], "HSE06": [-21.2, -22.3, -70.0]}}, {"nucleus": "¹⁷O of atom 82", "neighbours_(and_how_many_O_each_metal_has)": "Ga at 1.85 Å (3 O), Ga at 1.87 Å (4 O), In at 2.45 Å (5 O)", "from_the_defect_Å": 2.32, "in_the_perfect_film": "Ga at 1.84 Å (4 O), Ga at 1.87 Å (4 O), In at 2.31 Å (5 O)", "spin_in_s,_p_and_d": {"r²SCAN": "0.004 0.076 0.000", "LAK": "0.004 0.077 0.000", "HSE06": "0.004 0.074 0.000"}, "isotropic_coupling_MHz": {"r²SCAN": -32.8, "LAK": -37.2, "HSE06": -31.0}, "principal_values_MHz": {"r²SCAN": [-17.5, -17.6, -63.2], "LAK": [-22.7, -23.4, -65.6], "HSE06": [-15.7, -16.2, -61.1]}}, {"nucleus": "¹¹⁵In of atom 4", "neighbours": "O at 2.08, 2.12, 2.12, 2.18 and 2.26 Å; nearest metal In at 3.17 Å", "from_the_defect_Å": 6.64, "in_the_perfect_film": "O at 2.08, 2.08, 2.11, 2.19 and 2.29 Å; nearest metal Zn at 3.13 Å", "moved_from_there_Å": 0.06, "spin_in_s,_p_and_d": {"r²SCAN": "0.004 0.002 0.001", "LAK": "0.004 0.002 0.001", "HSE06": "0.004 0.002 0.001"}, "isotropic_coupling_MHz": {"r²SCAN": 126, "LAK": 105, "HSE06": 101}, "principal_values_MHz": {"r²SCAN": [123, 123, 131], "LAK": [102, 103, 111], "HSE06": [98, 98, 106]}}, {"nucleus": "¹¹⁵In of atom 9", "neighbours": "O at 2.13, 2.16, 2.22, 2.24, 2.25, 2.28 and 2.45 Å; nearest metal Ga at 3.00 Å", "from_the_defect_Å": 3.58, "in_the_perfect_film": "O at 2.09, 2.09, 2.13, 2.15, 2.26 and 2.45 Å; nearest metal Ga at 2.96 Å", "moved_from_there_Å": 0.25, "spin_in_s,_p_and_d": {"r²SCAN": "0.003 0.002 0.002", "LAK": "0.002 0.002 0.001", "HSE06": "0.003 0.002 0.001"}, "isotropic_coupling_MHz": {"r²SCAN": 80.0, "LAK": 68.2, "HSE06": 73.2}, "principal_values_MHz": {"r²SCAN": [76.2, 76.9, 86.7], "LAK": [64.5, 65.1, 75.1], "HSE06": [69.4, 70.0, 80.2]}}], "ESR_pattern's_standard_deviation_mT": {"whole": {"r²SCAN": 42.9, "LAK": 42.6, "HSE06": 45.0}, "without_the_nucleus_that_adds_most": {"r²SCAN": 17.9, "LAK": 15.2, "HSE06": 14.9}}, "run_times": ["r²SCAN single point with spin, and hyperfine couplings, in VASP (171 atoms): 2,871 s on 16 vCPUs (AMD EPYC).", "LAK single point with spin, and hyperfine couplings, in VASP (171 atoms): 2,656 s on 16 vCPUs (AMD EPYC).", "HSE06 single point with spin, and hyperfine couplings, in VASP (171 atoms): 3,836 s on 32 vCPUs (AMD EPYC)."]}